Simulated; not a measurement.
{"series": "Si3H8* → SiH3SiH2* + SiH3* on CsCl-type RuSi(110)", "what_changes": "the layer that covers the face", "about": "These values are gathered from the members' own records, and the series may have further members that aren't given here. A pair of members is compared in the methods that have both. The methods disagree on it if two put it in opposite orders, each by more than any stated margin, and it's otherwise too close to tell if one is within that margin. Signs are counted likewise. A percentage is null where the mean size is within the margin. Agreement between methods doesn't show that they're right.", "quantities": [{"quantity": "the top above the free molecule, in eV", "methods_and_checks": ["Plane-wave PAW DFT. rev-vdW-DF2 made the structures and vibrations, from starts that learned potentials proposed, and r²SCAN+rVV10, optB88-vdW and RPBE are single points on those structures. optB88-vdW is close kin to rev-vdW-DF2, so their agreement shows little. RPBE has no dispersion, so it binds large fragments too weakly, to the slab and to each other. A star marks what is adsorbed. Energies are electronic, with no zero-point energy unless they say so. PET-MAD ran with D3 dispersion. A covered cell keeps its whole layer, and no barrier to getting through that is counted. Against 15 barriers of small molecules on Ru, Rh, Ir and NiAl, derived from measurements (three are those of functionals that match molecular beams, one of them RPBE), the mean absolute error was 0.41 eV (46% of the mean size) in rev-vdW-DF2, 0.50 (55%) in r²SCAN+rVV10, 0.35 (39%) in optB88-vdW and 0.16 (18%) in RPBE. On average rev-vdW-DF2 put the 7 from the gas 0.56 eV (77%) too low, the 5 splittings on the surface 0.29 eV (31%) too low and the 3 recombinations 0.28 eV (22%) too high. In rev-vdW-DF2, 29 differences between them of over 0.2 eV (0.87 on average) were 58% off, and 86% had the right sign. So rev-vdW-DF2 missed our pass mark (0.2 eV and 25%, with differences under 50% off and 85% right in sign). RPBE met it. Trends between faces are barely tested. No measured case had a halogen, a precursor or a large ligand, or was on Mo or a silicide. That check is of clean faces. Among spectators only two values were checked, water's binding among O on Ru and CO's barrier to burning among O on Rh (with 0.44 of a layer, against the measured 0.5), and the mean absolute error was 0.18 eV (20% of the mean size) in rev-vdW-DF2, 0.33 (37%) in r²SCAN+rVV10, 0.18 (21%) in optB88-vdW and 0.27 (30%) in RPBE. These are too few for a pass."], "members": [{"member": "none", "rev-vdW-DF2": -2.69, "r²SCAN+rVV10": -2.87, "optB88-vdW": -2.43, "RPBE": -1.23}, {"member": "tmm*, 2 in the cell, or 2.1 a nm² (tmm is trimethylenemethane, C4H6)", "note": "Its own record lists doubts. ", "rev-vdW-DF2": -1.57, "r²SCAN+rVV10": -1.66, "optB88-vdW": -1.49, "RPBE": 0.05}, {"member": "PF3*, 3 in the cell, or 3.1 a nm²", "note": "Its own record lists doubts.", "rev-vdW-DF2": -1.24, "r²SCAN+rVV10": -1.52, "optB88-vdW": -1.06, "RPBE": 0.72}, {"member": "CO*, 6 in the cell, or 6.2 a nm²", "note": "Its own record lists doubts.", "rev-vdW-DF2": -0.17, "r²SCAN+rVV10": -0.36, "optB88-vdW": -0.1, "RPBE": 1.59}, {"member": "Cl*, 7 in the cell, or 7.2 a nm²", "note": "On the lowest proposed path DFT couldn't converge this step's saddle, so the barrier is only an estimate, which may be too high or too low. Its own record lists doubts. ", "r²SCAN+rVV10": -1.55, "optB88-vdW": -1.42, "RPBE": 0.49}, {"member": "Si*, 14 in the cell, or 14.4 a nm²", "note": "Its own record lists doubts.", "rev-vdW-DF2": 0.55, "r²SCAN+rVV10": 0.61, "optB88-vdW": 0.56, "RPBE": 1.63}]}]}